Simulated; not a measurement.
{"formula": "RbNaBiF6", "space_group": "P-31c", "property": "a calculation that gave no result", "of": {"calculation": "a fit to the energies of spin orders", "settings": {"transition": "Curie"}}, "method": {"name": "a fit to the energies of spin orders, for the crystal as relaxed in r²SCAN", "program": "The DFT code for the ground state"}, "notes": ["The remaining notes are on the crystal's structure and ground state.", "r²SCAN can choose the wrong magnetic order, or give one to a crystal that really has none."], "caution": "The crystal's structure or ground state is in some doubt; see the notes after the results.", "structure": {"cell": {"a": 5.962, "c": 11.751}, "sites": [["Rb", "2b", 0, 0, 0], ["Na", "2c", "1/3", "2/3", 0.25], ["Bi", "2d", "2/3", "1/3", 0.25], ["F", "12i", 0.0208, 0.384, 0.6493]], "relaxed_in": "r²SCAN", "starting_structure": "a calculated one from the Alexandria database"}, "ground_state": {"method": "r²SCAN", "program": "dft", "energy_above_hull_meV_per_atom": 72, "magnetic_order": "ferromagnetic", "kind_of_order_is_decided_in_this_method": false}, "notes_on_the_results": {"notes": ["The calculation in r²SCAN gave no ordering temperature. The couplings were to be fitted to the energies of collinear orders. 12 runs were made, in cells of up to 36 atoms, of which 10 are left out, for moments that changed their sizes or directions. The k-meshes have 36 to 75 points. That leaves too few to fix the couplings, so there are no values. Spins that turn over or change size with their order don't follow a Heisenberg model.", "The remaining notes are on the crystal's structure and ground state.", "The magnetic order is undecided, since a rougher run with opposed spins, which are slight within the atomic spheres, ended near or below parallel spins and wasn't followed up.", "In r²SCAN, a gap as narrow as this crystal's is often half the real one, or less.", "By the formula's charges, its Bi has a partly filled s shell, so in the real crystal those ions may split into two valences, and have no moments. In our tests the lowest forms of BaBiO₃, SrBiO₃ and BiO₂ had two Bi sites and no moments."]}, "run_times": {"this_calculation": ["r²SCAN single point, 9 runs (spin-polarised): from 13 s (18 atoms, 75 k-points) to 76 s (36 atoms, 36 k-points) on 16 vCPUs (Intel Xeon), summing to 4.4 min.", "r²SCAN single point, 3 runs (18 atoms, 75 k-points, spin-polarised): 31 to 54 s each on 4 vCPUs (Intel Xeon), summing to 1.9 min.", "Together these used 78 vCPU-minutes."]}}